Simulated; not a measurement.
{"formula": "Hf5TaC6", "space_group": "C2/m", "property": "vacancy", "of": {"defect": "Ta vacancy", "charge": 0}, "method": {"name": "r²SCAN supercell, relaxed in a fixed cell", "program": "dft", "known_error": "In 25 pure metals the vacancy's energy was 0.3 eV from the measured one on average and up to 1.1 eV off; no alloy or metallic compound was checked, and of magnetic compounds only two oxides, whose O vacancies were 0.3 and 0.9 eV too high."}, "notes": ["The values leave out spin–orbit coupling."], "structure": {"cell": {"a": 5.642, "b": 9.77, "c": 5.64, "beta": 109.48}, "sites": [["Hf", "2a", 0, 0, 0], ["Hf", "4g", 0, 0.333, 0], ["Hf", "4h", 0, 0.1665, 0.5], ["Ta", "2d", 0, 0.5, 0.5], ["C", "4i", 0.2545, 0, 0.7464], ["C", "8j", 0.2459, 0.3361, 0.7461]], "relaxed_in": "r²SCAN", "starting_structure": "a calculated one from the Alexandria database"}, "values": {"formation_energy_with_its_atom_put_in_its_element_eV": null, "element_as": null, "change_of_net_moment_muB": null}, "ground_state": {"method": "r²SCAN", "program": "dft", "energy_above_hull_meV_per_atom": 0, "magnetic_order": "none"}, "notes_on_the_results": {"notes": ["Its energy isn't settled. It seems to shift the Fermi level of so small a supercell, which can make its energy far too high. In a supercell of 72 atoms that repeats every 9.8 Å, the calculation gave 8.50 eV for the vacancy, against bcc Ta (space group Im-3m). A lone vacancy's energy in this crystal may be very different, so nothing here counts as a value. A learned potential (PET-OMat) gave DFT its first guess. Three further starting structures for DFT had two opposite C inside the vacancy as a dimer, which published calculations find lowest in rock-salt carbides of Ti, Zr, Hf and V, though not of Nb or Ta (Smirnova et al., arXiv:2310.04841). Those gave no lower form. In our tests on two such carbides, the dimer fell by 1.6 and 1.9 eV against the symmetric vacancy between supercells of 64 and 216 atoms. So a lone vacancy may cost less than it does here, and dimers in unlike supercells can't be compared closely."]}, "run_times": {"this_property": ["The learned potential PET-OMat, relaxations of a supercell with a vacancy (71 atoms, 1 defect position): 35 s on 16 vCPUs (AMD EPYC).", "r²SCAN relaxation in a fixed cell, 6 runs (3×3×3 k-mesh): from 34 s (71 atoms, 4 steps) to 2.8 min (71 atoms, 6 steps) on 16 vCPUs, summing to 8.8 min.", "r²SCAN single point, 8 runs (71 atoms): from 40 s (3×3×3 k-mesh) to 3.0 min (180 k-points) on 16 vCPUs (AMD EPYC), summing to 12 min.", "r²SCAN single point, 4 runs (71 atoms, 3×3×3 k-mesh, spin-polarised): 5 to 8 s each on one H100 GPU, summing to 23 s.", "r²SCAN single point, 2 runs (12 atoms): 11 s (162 k-points) and 3.1 min (1,080 k-points) on 4 vCPUs (AMD EPYC).", "Together these used 5.9 vCPU-hours and 23 s of an H100.", "Its runs, timed or not, include those on the perfect crystal, but not any shared ones behind its element's energy."]}}